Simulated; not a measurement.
{"formula": "Pb2MnO4", "space_group": "P-42_1c", "property": "a calculation that gave no result", "of": "relaxed structure and ground state", "method": {"name": "r²SCAN", "program": "ABINIT 10.8.3", "in_general": "The crystal is relaxed with density functional theory in ABINIT, a plane-wave PAW code, using r²SCAN, a meta-GGA functional, with spin. DFT starts from a learned potential's guess (PET-MAD or PET-OMat) where that lies near the starting structure, and from the starting structure too where the guess goes far. A few collinear magnetic orders are tried wherever a moment survives, and the relaxation keeps the starting symmetry unless such an order lowers it. All this is at 0 K, for perfectly ordered crystals, without zero-point energy, spin–orbit coupling, a Hubbard U or long-range dispersion forces. ABINIT's PAW files are the JTH set, which was made with PBE."}, "notes": ["Its times may leave out other runs that it had begun."], "structure": {"relaxed_in": null, "starting_structure": "a measured one from the Crystallography Open Database", "before_relaxation": {"space_group": "P-42_1c", "cell": {"a": 12.773, "c": 5.142}, "sites": [["Pb", "8e", 0.007, 0.3308, 0.2039], ["Pb", "8e", 0.0776, 0.1221, 0.7563], ["Mn", "8e", 0.1959, 0.7719, 0.7633], ["O", "8e", 0.055, 0.772, 0.928], ["O", "8e", 0.082, 0.186, 0.38], ["O", "8e", 0.138, 0.713, 0.445], ["O", "8e", 0.165, 0.251, 0.945]]}}, "notes_on_the_results": {"notes": ["Our own script stopped ABINIT's run of band energies, because its log had been silent for 30 minutes. But ABINIT logs only the first k-point of such a run, so it was probably still working. That is listed as an error, though the stop was ours."]}, "run_times": {"this_calculation": ["The learned potential PET-OMat, first guess at the structure, which DFT may not use (56 atoms): 12 s on 4 vCPUs (AMD EPYC).", "ABINIT, r²SCAN single point, 9 runs (56 atoms): from 17 min (6 k-points, light settings) to 4.0 h (6 k-points, spin-polarised, light settings) on 16 vCPUs, summing to 11 h.", "The learned potential PET-OMat, finite-difference Hessian to precondition DFT's relaxation, 4 runs (56 atoms): 12 to 18 s each on 4 vCPUs (AMD EPYC), summing to 60 s.", "ABINIT, r²SCAN relaxation, unfinished (56 atoms, 24 k-points, spin-polarised): 8.0 h on 16 vCPUs (Intel Xeon).", "ABINIT, r²SCAN relaxation, 3 runs (56 atoms, 6 k-points, spin-polarised): from 1.8 h (3 steps) to 7.2 h (8 steps) on 16 vCPUs, summing to 11 h.", "ABINIT, r²SCAN single point with band energies, unfinished (56 atoms, 24 k-points, spin-polarised): 67 min on 32 vCPUs (AMD EPYC).", "Together these used 521 vCPU-hours."]}}